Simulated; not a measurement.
{"formula": "CuCl2", "space_group": "C2/m", "property": "relaxed structure and ground state", "method": {"name": "revPBE", "program": "dft", "in_general": "The crystal is relaxed with density functional theory in a plane-wave PAW code, using revPBE, a GGA functional, with spin. DFT starts from a learned potential's guess (PET-MAD or PET-OMat) where that lies near the starting structure, and from the starting structure too where the guess goes far. A few collinear magnetic orders are tried wherever a moment survives, and the relaxation keeps the starting symmetry unless such an order lowers it. All this is at 0 K, for perfectly ordered crystals, without zero-point energy, spin–orbit coupling, a Hubbard U or long-range dispersion forces."}, "caution": "Some of these results are doubtful; see the notes after them.", "structure": {"cell": {"a": 12.785, "b": 3.329, "c": 9.965, "beta": 140.46}, "sites": [["Cu", "2a", 0, 0, 0], ["Cl", "4i", 0.3073, 0, 0.8073]], "relaxed_in": "revPBE", "starting_structure": "a measured one from the Crystallography Open Database", "before_relaxation": {"space_group": "C2/m", "cell": {"a": 6.904, "b": 3.299, "c": 6.635, "beta": 119.5}, "sites": [["Cu", "2a", 0, 0, 0], ["Cl", "4i", 0.2754, 0, 0.7706]]}}, "values": {"volume_Å3_per_atom": 45.0, "density_g_per_cm3": 1.65, "formation_energy_eV_per_atom": -0.534, "band_gap_eV": 0.77, "least_direct_gap_eV": 0.77, "magnetic_order": "antiferromagnetic", "net_spin_moment_μB_per_formula_unit": 0.0, "largest_atomic_spin_moment_μB": 0.48}, "measured": ["The calculation began from the structure of COD 9001506 (Burns and Hawthorne, American Mineralogist 78, 187, 1993)."], "notes_on_the_results": {"notes": ["Relaxed CuCl₂: space group C2/m, which is within 0.1 Å of space group Immm, 3 atoms in the primitive cell, 45.00 Å³ per atom, 1.65 g/cm³", "Neighbours: Cu has 4 Cl at 2.29 Å [CuCl₄ square, angles 87 to 93°]. Cl has 2 Cu at 2.29 Å (93° apart). The shortest Cu–Cu distance is 3.33 Å.", "The strongest bonds, judged by their lengths, form chains, and the shortest contact between those is Cl–Cl at 5.00 Å.", "DFT ends in this structure from a learned potential's guess, which lay near the starting structure.", "Formation energy: −0.534 eV per atom, from fcc Cu (space group Fm-3m) and Cl₂ molecules.", "Magnetism: antiferromagnetic, with no net moment. Spins are opposed in half of the Cu–Cu pairs at 3.33 Å. The moments within atomic spheres, whose radii are about 0.4 of each atom's shortest bond and so grow with it, are Cu ±0.48; Cl ±0.17 and 0.00 μB.", "This is the lowest state found from 18 collinear starts. On one structure close to the final one, rougher runs with fewer k-points give the states these energies in meV per Cu, by the share of Cu–Cu pairs that are opposed: this order (half at 3.33 Å, 3/4 at 6.61 Å, all at 6.66 Å and 1/4 at 6.68 Å), −24; none at 3.33 Å, none at 6.61 Å, none at 6.66 Å and all at 6.68 Å, −0.3; none at 3.33 Å, all at 6.61 Å, none at 6.66 Å and none at 6.68 Å, −0.3; parallel, 0; all at 3.33 Å, half at 6.61 Å, none at 6.66 Å and half at 6.68 Å, +12.7. With each relaxed and with the full k-points, this state lies 24 meV per Cu below parallel spins. The list leaves out further states, from 0.0 up.", "This order strains the crystal by up to 0.4% and shifts atoms by up to 0.01 Å, which is averaged out in the structure above.", "Band gap (revPBE): 0.77 eV, direct. That is in the zone of the magnetic cell, which is 4 times as large as the crystal's primitive cell and folds its bands."], "on_the_method": {"caveats": ["Its layers, chains or molecules are all but unbound in this functional, so its volume probably depends on where the relaxation stopped."]}}, "run_times": {"this_calculation": ["revPBE single point, 27 runs: from 4 s (3 atoms, 96 k-points, light settings) to 16 s (6 atoms, 80 k-points, spin-polarised, light settings) on 4 vCPUs, summing to 3.1 min.", "revPBE single point (12 atoms, 48 k-points, spin-polarised, light settings): 5 s on 16 vCPUs (AMD EPYC).", "revPBE relaxation, unconverged (3 atoms, 324 k-points, spin-polarised, 30 steps): 97 s on 4 vCPUs (AMD EPYC).", "revPBE relaxation, 2 runs (3 atoms, spin-polarised, 2 steps): 10 s (135 k-points) and 15 s (300 k-points) on 4 vCPUs (AMD EPYC).", "revPBE relaxation, 4 runs (spin-polarised): from 6 s (3 atoms, 384 k-points, 2 steps) to 50 s (6 atoms, 192 k-points, 18 steps) on 16 vCPUs (AMD EPYC), summing to 1.8 min.", "revPBE single point with band energies, 2 runs (12 atoms, 96 k-points, spin-polarised): 24 s (bands at 145 k-points) and 25 s (bands at 152 k-points) on 16 vCPUs (AMD EPYC).", "Together these used 64 vCPU-minutes."]}}